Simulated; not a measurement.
{"formula": "ThPb", "space_group": "I4_1/amd", "property": "optical response and colour of a metal", "method": {"name": "r²SCAN", "program": "dft", "known_error": "In our tests on 21 metals, its reflectance near 633 nm missed the measured one by 4 percentage points in the median, but by 19 to 28 in copper, TiN and AuAl₂, and in an earlier test by 38 in VN."}, "notes": ["The spectrum is that of independent particles, without local fields or spin–orbit coupling. The free electrons' damping isn't calculated, but taken as 0.1 eV. The transitions between bands are smeared by 0.1 eV, and their lifetimes, which would smooth peaks and dips, are left out.", "A reflectance is a flat surface's at normal incidence, and the colour is that of its mirror reflection in daylight. They and ε are means over polarisations. The film is free-standing and has that mean ε, and the sunlight is AM1.5G. The sphere is far smaller than the wavelength, and a value for a range is a mean over photon energy.", "The lowest plasmon is taken as the first energy at which ε₁ rises through zero with an ε₂ under 2, or under 5 if that zero is sharp. The strongest peak of energy loss can lie far higher. Over 8 eV ε₁ often grazes zero, so the plasmon can be many eV wide, and another zero could have counted. Its energy hasn't been tested against measurement.", "The remaining notes are on the crystal's structure and ground state.", "A real form can lie above another if it is made at high pressure or temperature. DFT can also misrank two forms, as r²SCAN puts rutile above anatase, and hcp Co above bcc."], "structure": {"origin_choice": 2, "cell": {"a": 4.682, "c": 11.233}, "sites": [["Th", "4a", 0, 0.75, 0.125], ["Pb", "4b", 0, 0.25, 0.375]], "relaxed_in": "r²SCAN", "starting_structure": "a calculated one from the Materials Project"}, "values": {"unscreened_plasma_energy_of_free_electrons_eV": 4.49, "least_unscreened_plasma_energy_over_polarisations_eV": 4.35, "polarisation_of_plasmon_and_onset": "none, as they are those of the mean ε", "lowest_plasmon_eV": 13.59, "interband_onset_eV": null, "reflectance_percent": {"450 nm": 58, "550 nm": 59, "633 nm": 58, "650 nm": 58}, "permittivity_at_633_nm": {"ε1": -1.7, "ε2": 22}, "interband_ε2": {"0.5 eV": 77, "0.75 eV": 50, "1 eV": 38, "1.25 eV": 30, "1.5 eV": 24, "2 eV": 22, "3 eV": 15, "5 eV": 11}, "plasmonic_quality_−ε1/ε2_at_633_nm": 0.08, "colour_CIELAB": {"L*": 81, "a*": 0, "b*": 0, "C*": 0}, "sunlight_absorbed_by_an_opaque_piece_percent": 38, "daylight_through_a_10_nm_film_percent": 21, "width_of_hyperbolic_range_eV": 0.0, "absorption_of_a_small_sphere_in_water_um2_per_um3": {"400 to 700 nm": 13, "700 to 1350 nm": 4.9}, "mean_interband_ε2_from_800_to_2500_nm": 40}, "ground_state": {"method": "r²SCAN", "program": "dft", "energy_above_hull_meV_per_atom": 131, "magnetic_order": "none"}, "notes_on_the_results": {"notes": ["The free electrons' plasma energy is 4.49 eV (4.3 across c and 4.8 along c). With the transitions between bands, the lowest plasmon lies at 13.59 eV, where the mean ε₁ rises through zero and ε₂, with the free electrons' part, is 0.44.", "The mean ε₂ of the transitions between bands is already over 1 at 0.3 eV, the lowest energy that is looked at, so no onset is given. A clear window, in which it stays under 1 just above the plasmon, is looked for only where the plasmon lies under 5 eV.", "At 633 nm, by axis, ε is 3.0 + 22i across c and −11 + 23i along c. Depending on the polarisation, it reflects 53% across c and 66% along c, a contrast of 13 points.", "The absorption of a small sphere of it in water has no strong, clear peak between 0.5 and 5 eV, but rises to 54 μm² per μm³ by 5 eV. The sphere's plasmon needs ε₁ near −3.5 and a small ε₂.", "From 1.30 eV to 2.56 eV, ε₁ is negative for one polarisation and positive for another, and that is the widest of several such stretches. But to count as hyperbolic it has to be larger in size than ε₂ in both, and no such range is 0.05 eV wide. Within that stretch it comes nearest at 2.00 eV, where ε is 3.1 + 22i across c and −11 + 23i along c.", "The remaining notes are on the crystal's structure and ground state.", "The crystal lies 131 meV per atom above another structure of this formula, one built by analogy with a form of ThGe, in space group Fm-3m."]}, "run_times": {"this_property": ["r²SCAN single point with independent-particle optics (4 atoms, 512 k-points, 58 empty bands): 4.5 min on 4 vCPUs (AMD EPYC)."]}}